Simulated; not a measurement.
{"formula": "Sr2InO3F", "space_group": "P4/nmm", "property": "relaxed structure and formation energy", "method": {"name": "r²SCAN", "program": "dft", "known_error": "On oxides and halides in our tests, it missed measured formation enthalpies by 0.07 eV per atom and volumes by 1% on average. Its competing phases and elements may have used any of our builds. Put on one zero, their energies agreed within 0.13 meV per atom in nine of ten, but about one magnetic run in fifty ended in another state."}, "notes": ["A learned potential took the relaxation's first steps, and DFT finished it. No distortion of lower symmetry was looked for, except any that an order of spins or orbitals brings, so the crystal may be unstable against one.", "The hull is built from a list of measured and predicted phases of these elements, in the same method. Most of those were relaxed by a learned potential and then loosely by DFT, which in a few left the potential's cell as it was.", "A label such as Sr1 counts that element's sites, in the structure's order.", "Our list of phases has no other structure of this formula, so none was compared.", "The gap in r²SCAN is typically 20 to 30% too narrow, by our tests."], "values": {"formation_energy_eV_per_atom": -2.804, "energy_above_hull_meV_per_atom": 76, "cohesive_energy_eV_per_atom": 5.0, "band_gap_eV": 2.73, "gap_is_direct": false, "least_direct_gap_eV": 3.6, "density_g_per_cm3": 5.38, "volume_Å3_per_atom": 15.74, "magnetic_order": "none", "dimensions_of_bonding": 3, "is_polar": false, "nearest_neighbours_Å": {"In–O": 2.08, "Sr–O": 2.35, "Sr–F": 2.44}, "neighbours": {"Sr1": "9 O (1 at 2.35, 4 at 2.92 and 4 at 2.96 Å)", "Sr2": "5 F (1 at 2.44 and 4 at 2.99 Å) and 4 O at 2.54 Å", "In": "5 O (4 at 2.08 and 1 at 2.10 Å) and 1 F at 2.59 Å [InO₅ square pyramid]", "O1": "1 In at 2.10 Å and 5 Sr (1 at 2.35 and 4 at 2.92 Å)", "O2": "2 In at 2.08 Å (160° apart) and 4 Sr (2 at 2.54 and 2 at 2.96 Å)", "F": "5 Sr (1 at 2.44 and 4 at 2.99 Å) and 1 In at 2.59 Å"}, "shortest_distances_of_other_pairs_Å": {"Sr–In": 3.4, "Sr–Sr": 3.63}, "lowest_mixture_of_other_formulas": [{"formula": "SrIn2O4", "space_group": "Pnma", "share_of_atoms": 0.5, "formation_energy_eV_per_atom": -2.242, "structure_is_from": "the Materials Project"}, {"formula": "SrO", "space_group": "Fm-3m", "share_of_atoms": 0.286, "formation_energy_eV_per_atom": -2.976, "structure_is_from": "the Materials Project"}, {"formula": "SrF2", "space_group": "Fm-3m", "share_of_atoms": 0.214, "formation_energy_eV_per_atom": -4.24, "structure_is_from": "the Materials Project"}], "energy_above_that_mixture_meV_per_atom": 76}, "structure": {"origin_choice": 2, "cell": {"a": 4.101, "c": 13.103}, "sites": [["Sr", "2c", 0.25, 0.25, 0.1023], ["Sr", "2c", 0.25, 0.25, 0.3793], ["In", "2c", 0.25, 0.25, 0.7628], ["O", "2c", 0.25, 0.25, 0.9227], ["O", "4f", 0.75, 0.25, 0.2647], ["F", "2c", 0.25, 0.25, 0.5653]], "relaxed_in": "r²SCAN", "before_relaxation": {"source": "a calculated one from the Open Quantum Materials Database", "space_group": "P4/nmm", "origin_choice": 2, "cell": {"a": 4.093, "c": 13.116}, "sites": [["Sr", "2c", 0.25, 0.25, 0.1027], ["Sr", "2c", 0.25, 0.25, 0.38], ["In", "2c", 0.25, 0.25, 0.7641], ["O", "2c", 0.25, 0.25, 0.9245], ["O", "4f", 0.75, 0.25, 0.2655], ["F", "2c", 0.25, 0.25, 0.5645]]}}, "notes_on_the_results": {"notes": ["Through its 9 O, Sr1 shares faces with 5 Sr and 4 In, edges with 4 Sr, and corners with 8 Sr and 1 In. Through its 4 O and 5 F, Sr2 shares faces with 5 Sr and 4 In, edges with 4 Sr, and corners with 8 Sr and 1 In. Through its 5 O and 1 F, In shares faces with 8 Sr, and corners with 2 Sr and 4 In (In–O–In 160°).", "The formation energy is relative to fcc Sr (ferromagnetic in r²SCAN, unlike the real metal; the moments lower that metal by about 8 meV per Sr atom), tetragonal In, O₂ molecules and F₂ molecules.", "No moments survive from a start with parallel spins.", "The band gap is indirect, from A to Γ. The least direct gap lies at Γ."]}, "run_times": {"relaxation_and_ground_state": ["The learned potential PET-MAD, first guess at the structure, which DFT may not use (14 atoms): 16 s on 4 vCPUs (AMD EPYC).", "r²SCAN single point, 2 runs (14 atoms): 12 s (50 k-points, spin-polarised) and 12 s (243 k-points) on 4 vCPUs (AMD EPYC).", "r²SCAN relaxation (14 atoms, 50 k-points, 5 steps): 15 s on 4 vCPUs (AMD EPYC).", "r²SCAN single point with band energies, 2 runs (14 atoms, 50 k-points): 9 s (bands at 6 k-points) and 15 s (bands at 41 k-points) on 4 vCPUs (AMD EPYC).", "Together these used 5.3 vCPU-minutes."]}}